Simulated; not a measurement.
{"formula": "TlCrBr4", "space_group": "C2/c", "property": "effective masses", "method": {"name": "r²SCAN+U+rVV10 without spin–orbit coupling or phonons, as the bare bands' conductivity masses, averaged over each edge's carriers at 300 K", "program": "The DFT code and BoltzTraP2 26.3.1", "known_error": "We have no test on magnets, whose masses depend strongly on the functional and the U."}, "notes": ["A carrier's mass is the harmonic mean over directions.", "The distance to the next band is the least at one k-point, among the states within 0.1 eV of the edge.", "A density-of-states mass is that of one band with both spins which would hold as many carriers.", "Spin–orbit coupling on its heavy atoms can change the masses markedly.", "The moments are held in their order, which a real crystal may have lost at 300 K. Another order, even of nearly the same energy, can halve or double a heavy mass.", "These masses can depend strongly on the U, and with the same U two codes differed by a quarter in one of our tests. Real carriers in such a crystal may hop as small polarons, which are left out.", "Coordinates of k are in the reciprocal axes of the conventional cell.", "The remaining notes are on the crystal's structure and ground state.", "In our tests on five chlorides and bromides, the gap in r²SCAN with a U was up to 1.5 eV too narrow.", "r²SCAN+U+rVV10 can choose the wrong magnetic order, or give one to a crystal that really has none."], "caution": "The crystal's structure or ground state is in some doubt; see the notes after the results.", "values": {"electron_mass_mₑ": 1.8, "electron_masses_by_direction_mₑ": {"along b": 1.4, "normal to the bc plane": 1.6, "along c": 3.3}, "electron_density_of_states_mass_mₑ": 3.1, "effective_density_of_conduction_states_at_300_K_per_cm3": 1.4e+20, "conduction_bottom_at": "near k = (0.02, 0, −0.22)", "distance_to_the_next_conduction_band_of_its_spin_eV": 0.04, "distance_to_the_conduction_bottom_of_the_other_spin_eV": 1.44, "hole_mass_mₑ": 1.2, "hole_masses_by_direction_mₑ": {"at 4° from a": 0.48, "at 4° from the normal to the ab plane": 4.7, "along b": 9.5}, "hole_density_of_states_mass_mₑ": 3.1, "effective_density_of_valence_states_at_300_K_per_cm3": 1.4e+20, "valence_top_at": "near k = (0.51, 0.02, −0.44)", "distance_to_the_next_valence_band_of_its_spin_eV": 0.13, "distance_to_the_valence_top_of_the_other_spin_eV": 0.01}, "structure": {"cell": {"a": 9.536, "b": 13.665, "c": 6.334, "beta": 116.35}, "sites": [["Tl", "4e", 0, 0.1473, 0.25], ["Cr", "4e", 0, 0.5722, 0.25], ["Br", "8f", 0.1718, 0.4428, 0.186], ["Br", "8f", 0.1568, 0.2965, 0.6893]], "relaxed_in": "r²SCAN+U+rVV10 (U = 1 eV on Cr)", "starting_structure": "a calculated one from the Alexandria database"}, "ground_state": {"method": "r²SCAN+U+rVV10", "program": "dft", "energy_above_hull_meV_per_atom": 65, "magnetic_order": "ferromagnetic", "kind_of_order_is_decided_in_this_method": false}, "notes_on_the_results": {"notes": ["The remaining notes are on the crystal's structure and ground state.", "The crystal's relaxation moved far from the starting structure.", "The magnetic order is undecided, since the lowest states are too close to rank with confidence.", "The gap depends on the order: in r²SCAN+U+rVV10 and on the same k-points, another state, with opposed spins and no net moment, has a gap that is 0.06 eV wider."]}, "run_times": {"this_property": ["r²SCAN+U+rVV10 single point with band energies, 6 runs (12 atoms, 128 k-points, spin-polarised): from 24 s (bands at 54 k-points) to 78 s (bands at 320 k-points) on 16 vCPUs (Intel Xeon), summing to 4.8 min.", "BoltzTraP2, band interpolation and Boltzmann transport (12 atoms, 11 bands, 546 irreducible k-points): 8 s on 4 vCPUs (AMD EPYC).", "Together these used 78 vCPU-minutes."]}}